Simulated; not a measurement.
{"formula": "La2ZnMnO6", "space_group": "P2_1/c", "property": "relaxed structure and formation energy", "method": {"name": "r²SCAN+U (U = 1.7 eV on Mn)", "program": "dft", "known_error": "On oxides and halides with a U in our tests, it missed measured formation enthalpies by 0.03 eV per atom and volumes by 1% on average. Its competing phases and elements may have used one too. Put on one zero, their energies agreed within 0.13 meV per atom in nine of ten, but about one magnetic run in fifty ended in another state."}, "notes": ["A learned potential took the relaxation's first steps, and DFT finished it. No distortion of lower symmetry was looked for, except any that an order of spins or orbitals brings, so the crystal may be unstable against one.", "The hull is built from a list of measured and predicted phases of these elements, in the same method. Most of those were relaxed by a learned potential and then loosely by DFT, which in a few left the potential's cell as it was.", "The energies of the metals with a U, and of O₂, F₂ and Cl₂, each have a shift that is fitted to measured formation enthalpies.", "A label such as O1 counts that element's sites, in the structure's order.", "Through its 9 O, La shares faces with 1 Zn and 1 Mn, edges with 6 La, 3 Zn and 3 Mn, and corners with 6 La. Through its 6 O, Zn shares faces with 2 La, edges with 6 La, and corners with 6 Mn. Through its 6 O, Mn shares faces with 2 La, edges with 6 La, and corners with 6 Zn.", "The formation energy is relative to double hcp La, hcp Zn, Mn's fitted energy and O₂'s fitted energy.", "Its gap is called direct or indirect in the zone of the magnetic cell, which is twice as large as the crystal's primitive cell and folds its bands.", "In our tests on oxides, the gap in r²SCAN with a U missed measured ones by 0.5 eV on average, and was about as often too wide as too narrow.", "r²SCAN+U can choose the wrong magnetic order, or give one to a crystal that really has none."], "structure": {"cell": {"a": 5.529, "b": 5.511, "c": 9.534, "beta": 125.23}, "sites": [["La", "4e", 0.2557, 0.0271, 0.7499], ["Zn", "2a", 0, 0, 0], ["Mn", "2d", 0.5, 0, 0.5], ["O", "4e", 0.1892, 0.0113, 0.2607], ["O", "4e", 0.2712, 0.7121, 0.038], ["O", "4e", 0.3288, 0.2305, 0.0388]], "relaxed_in": "r²SCAN+U (U = 1.7 eV on Mn)", "before_relaxation": {"source": "a guess, made by putting other elements into another crystal's structure, and relaxing or resizing it with learned potentials", "space_group": "P2_1/c", "cell": {"a": 5.504, "b": 5.53, "c": 9.513, "beta": 125.12}, "sites": [["La", "4e", 0.2562, 0.032, 0.7501], ["Zn", "2a", 0, 0, 0], ["Mn", "2d", 0.5, 0, 0.5], ["O", "4e", 0.1901, 0.013, 0.2609], ["O", "4e", 0.2664, 0.7074, 0.0372], ["O", "4e", 0.3332, 0.2274, 0.0385]]}}, "values": {"formation_energy_eV_per_atom": -2.91, "energy_above_hull_meV_per_atom": 0, "band_gap_eV": 2.38, "gap_is_direct": false, "least_direct_gap_eV": 2.47, "density_g_per_cm3": 6.92, "volume_Å3_per_atom": 11.86, "magnetic_order": "antiferromagnetic", "kind_of_order_is_decided_in_this_method": true, "net_moment_μB_per_formula_unit": 0.0, "dimensions_of_bonding": 3, "is_polar": false, "nearest_neighbours_Å": {"Mn–O": 1.9, "Zn–O": 2.07, "La–O": 2.41}, "neighbours": {"La": "9 O at 2.41 to 3.00 Å [3 more O at 3.14 to 3.23 Å]", "Zn": "6 O at 2.07 Å [ZnO₆ octahedron]", "Mn": "6 O (2 at 1.90 and 4 at 1.91 Å) [MnO₆ octahedron]", "O1": "1 Mn at 1.91 Å, 1 Zn at 2.07 Å (Mn–O–Zn 157°) and 3 La (1 at 2.41, 1 at 2.58 and 1 at 3.00 Å)", "O2": "1 Mn at 1.90 Å, 1 Zn at 2.07 Å (Mn–O–Zn 159°) and 3 La (1 at 2.45, 1 at 2.63 and 1 at 2.80 Å)", "O3": "1 Mn at 1.91 Å, 1 Zn at 2.07 Å (Mn–O–Zn 158°) and 3 La (1 at 2.45, 1 at 2.63 and 1 at 2.78 Å)"}, "shortest_distances_of_other_pairs_Å": {"La–Zn": 3.25, "La–Mn": 3.25, "La–La": 3.86, "Zn–Mn": 3.89}, "lowest_mixture_of_other_formulas": [{"formula": "La2MnO5", "space_group": "P2_1/c", "share_of_atoms": 0.8, "formation_energy_eV_per_atom": -3.147, "structure_is_by_analogy": true}, {"formula": "ZnO", "space_group": "P6_3mc", "share_of_atoms": 0.2, "formation_energy_eV_per_atom": -1.71, "structure_is_from": "the Materials Project"}], "energy_above_that_mixture_meV_per_atom": -50}, "notes_on_the_results": {"notes": ["Another structure of this formula, one from the Materials Project in space group R-3, lies 2 meV per atom above the crystal, which counts as a tie, and has nearly the same volume.", "The relaxed crystal is itself among the listed phases, one built by analogy with a form of La₂NiMnO₆.", "Occupations of the d shells' natural orbitals, out of 1 for each spin, with U = 1.7 eV on Mn: Mn, majority 0.99 × 3, 0.49 × 2 and minority 0.32 × 2, 0.13 × 2, 0.12."]}, "run_times": {"relaxation_and_ground_state": ["The learned potential PET-OMat, first guess at the structure, which DFT may not use (20 atoms): 11 s on 4 vCPUs (AMD EPYC).", "r²SCAN+U single point, 4 runs (20 atoms): from 15 s (36 k-points, light settings) to 23 s (36 k-points, spin-polarised) on 4 vCPUs, summing to 78 s.", "r²SCAN+U single point, 11 runs (spin-polarised): from 12 s (20 atoms, 36 k-points, light settings) to 76 s (40 atoms, 96 k-points) on 16 vCPUs (AMD EPYC), summing to 4.2 min.", "r²SCAN+U relaxation (20 atoms, 36 k-points, spin-polarised, 6 steps): 12 s on 16 vCPUs (AMD EPYC).", "r²SCAN+U single point with band energies, 3 runs (40 atoms, 96 k-points, spin-polarised): from 72 s (bands at 20 k-points) to 2.3 min (bands at 74 k-points) on 16 vCPUs (AMD EPYC), summing to 4.8 min.", "Together these used 2.6 vCPU-hours."]}}